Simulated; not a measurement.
{"formula": "FeCl2", "space_group": "R-3m", "property": "the electronic and static permittivities, Born charges and optical vibrations at Γ", "method": {"name": "the dielectric response, starting from the crystal as relaxed in HSEsol", "program": "our DFT code", "run_in": "HSEsol", "as_run": ["Our DFT code calculated the response to a field and the vibrations at Γ by perturbation theory in HSEsol, for the relaxed crystal, in its magnetic order and averaged over that order's domains. The force constants come from a coarser k-mesh than usual, on which soft polar vibrations come out too soft."], "by_quantity": ["birefringence: HSEsol, of the electrons alone, at long wavelengths; in size", "refractive index: HSEsol, of the electrons alone, at long wavelengths"], "in_general": "Perturbation theory gives the electronic permittivity and, except in most magnets, the Born charges. Where it can't take the ground state's functional, another stands in. Harmonic vibrations give the ions' part. Against measurements, r²SCAN's electronic permittivity was typically 5% off (HSE06's 2%), at worst 31% high or 66% low, and the top frequency 3%. Across 120 crystals, r²SCAN's static permittivity was typically 4% off below 20, and 21% above. Our DFT code gives the electrons' response and force constants. A repeat uses VASP. Our own scripts take slopes where runs give only forces or Berry phases, impose symmetry and sum rules, find the modes, and apply Gonze and Lee's formulas."}, "notes": ["Our DFT code calculated the response to a field and the vibrations at Γ by perturbation theory in HSEsol, for the relaxed crystal, in its magnetic order and averaged over that order's domains. The force constants come from a coarser k-mesh than usual, on which soft polar vibrations come out too soft."], "values": {"electronic_permittivity": 3.19, "static_permittivity": 5.7, "refractive_index": 1.785, "birefringence": 0.248, "lowest_optical_vibration_at_Γ_in_cm⁻¹": 150, "highest_vibration_at_Γ_without_the_longitudinal_shift_in_cm⁻¹": 270, "highest_vibration_at_Γ_with_the_longitudinal_shift_in_cm⁻¹": 293}, "structure": {"cell": {"a": 3.556, "c": 18.757}, "sites": [["Fe", "3a", 0, 0, 0], ["Cl", "6c", 0, 0, 0.261]], "relaxed_in": "HSEsol", "starting_structure": "a calculated one from the Materials Project"}, "notes_on_the_results": {"notes": ["Electronic permittivity ε∞, with the ions held: 3.48 in the plane of a and b and 2.61 along c, with a mean of 3.19. Well below the gap and above the vibrations, the mean gives a refractive index of 1.785, and the birefringence is 0.248, with the lower index for a field along c.", "Born charges in e, as means over directions: Fe +2.05 (principal values +1.21, +2.46 and +2.46), Cl −1.02 (principal values −1.23, −1.23 and −0.60).", "Static permittivity, with the ions free and the cell held: 7.00 in the plane of a and b and 3.07 along c, with a mean of 5.69. Of the 2.51 that the ions add to the mean, 2.35 comes from the vibration at 199 cm⁻¹ (kinetic energy 56% Fe and 44% Cl). The polar vibrations' mean frequency, weighted by what each adds and taken over inverse squares, is 202 cm⁻¹.", "Optical vibrations at Γ, without the longitudinal shift, in cm⁻¹: 150 (×2), 199* (×2), 242, 270*. Those marked * are infrared-active. The lowest one's kinetic energy is 100% Cl, and the highest one's 56% Fe and 44% Cl. With the field that a long polar wave brings, the highest frequency in any direction is 293 cm⁻¹."]}, "run_times": {"this_calculation": ["Our DFT code, HSEsol DFPT Γ-point phonons with their ground state (12 atoms, 20 k-points, spin-polarised): 57 min on 32 vCPUs (Intel Xeon).", "Our DFT code, HSEsol single point (12 atoms, 36 k-points, spin-polarised): 5.2 min on 16 vCPUs (Intel Xeon).", "Our DFT code, HSEsol DFPT permittivity and Born charges with their ground state (12 atoms, 36 k-points, spin-polarised): 22 min on 32 vCPUs (Intel Xeon).", "Together these used 43 vCPU-hours."]}}